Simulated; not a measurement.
{"formula": "Xe", "space_group": "P6_3/mmc", "property": "band gap", "method": {"name": "HSE06, without phonons or spin–orbit coupling, but for the values that name the coupling", "program": "dft", "known_error": "In our tests on crystals of molecules or rare-gas atoms, HSE06's gap was 2 to 4.6 eV narrower than our G₀W₀'s and 3.8 narrower than one measured band gap, though 0.3 above one edge of absorption."}, "notes": ["The change that spin–orbit coupling makes to the gap is from HSE06 made self-consistent with it."], "structure": {"cell": {"a": 4.326, "c": 7.063}, "sites": [["Xe", "2c", "1/3", "2/3", 0.25]], "relaxed_in": "r²SCAN+rVV10", "starting_structure": "a calculated one from the Materials Project"}, "values": {"band_gap_eV": 7.4, "gap_type": "direct", "valence_top_at": "Γ", "conduction_bottom_at": "Γ", "least_direct_gap_eV": 7.4, "band_gap_with_spin_orbit_eV": 6.93, "least_direct_gap_with_spin_orbit_eV": 6.93}, "measured": ["Measured on Xe (Fm-3m): band gap 9.33 eV (limit of the j=3/2 exciton series).", "Measured on Xe (Fm-3m): band gap 9.28 eV (experimental value quoted from Haensel et al.).", "Measured on Xe (solid, Fm-3m): band gap 9.32 eV (4.2 K, exciton absorption series limit).", "Measured on Xe (Fm-3m): band gap 9.3 eV (exciton series limit in absorption and reflection).", "Measured on Xe (fcc, Fm-3m): band gap 9.3 eV.", "Measured on Xe (Fm-3m): optical gap 8.36 eV (n=1 exciton in VUV absorption)."], "ground_state": {"method": "r²SCAN+rVV10", "program": "dft", "energy_above_hull_meV_per_atom": 0, "band_gap_eV": 6.83, "band_gap_with_spin_orbit_eV": 6.4, "magnetic_order": "none"}, "run_times": {"this_property": ["HSE06 single point with band energies (2 atoms, 75 k-points, bands at 4 k-points): 7 s on 16 vCPUs (AMD EPYC).", "HSE06 single point (2 atoms, 48 k-points): 3 s on 16 vCPUs (AMD EPYC).", "HSE06+SOC single point (2 atoms, 48 k-points): 9 s on 16 vCPUs (AMD EPYC).", "Together these used 5.1 vCPU-minutes."]}}